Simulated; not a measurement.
{"formula": "MgTiRhGa", "space_group": "F-43m", "property": "large polarons", "method": {"name": "r²SCAN, by Fröhlich's model and Feynman's solution of it, from the band masses, the Born charges and the vibrations at Γ", "program": "dft", "known_error": "In our tests on six simple semiconductors and halides, the electrons' coupling lay within 20% of the value that follows from measurements in five (listed by Devreese, arXiv:cond-mat/0004497) and was half of it in CuCl (whose measured phonon we took from memory), and holes, edges of d or f bands and compounds of Pb, Bi or Po weren't tested."}, "notes": ["Masses are in electron masses, at the polar phonons' energy from each band edge, and α is the Fröhlich coupling. The model leaves out short-range forces, which can trap a carrier whatever its α.", "Here k is in the reciprocal vectors of the cell that is given.", "The remaining notes are on the crystal's structure and ground state.", "In an intermetallic compound, boride, carbide or silicide of a transition metal, the gap in r²SCAN can be too wide as well as too narrow."], "caution": "Some of these results are doubtful; see the notes after them.", "values": {"electron_frohlich_coupling": 0.563, "electron_polaron_binding_meV": 17, "electron_polaron_mass_m_e": 1.8, "hole_frohlich_coupling": 0.459, "hole_polaron_binding_meV": 13, "hole_polaron_mass_m_e": 1.2, "mean_longitudinal_polar_phonon_meV": 29}, "structure": {"cell": {"a": 6.202}, "sites": [["Mg", "4a", 0, 0, 0], ["Ti", "4c", 0.25, 0.25, 0.25], ["Rh", "4b", 0.5, 0.5, 0.5], ["Ga", "4d", 0.75, 0.75, 0.75]], "relaxed_in": "r²SCAN", "starting_structure": "a calculated one from the Open Quantum Materials Database"}, "ground_state": {"method": "r²SCAN", "program": "dft", "energy_above_hull_meV_per_atom": 65, "magnetic_order": "none"}, "notes_on_the_results": {"notes": ["ε∞ is 21.55 and ε₀ is 38.1, and 1/ε∞ − 1/ε₀, as a mean over directions, is 0.0202. The longitudinal polar modes that screen most lie between 23 and 30 meV.", "Electrons, at X: the conductivity mass is 1.6, and α uses ⟨√m⟩² = 1.7. Summed over the polar modes, α is 0.56, and with a mean phonon of 29 meV the length √(ħ/2mω) is 8.8 Å. The polaron is bound by 16.5 meV, and its mass is 1.8.", "Holes, at L: the conductivity mass is 1.1, and α uses ⟨√m⟩² = 1.1, over 2 bands. Summed over the polar modes, α is 0.46, and with a mean phonon of 29 meV the length √(ħ/2mω) is 10.8 Å. The polaron is bound by 13.5 meV, and its mass is 1.2. By direction and band, the masses run from about 0.46 to 2.7 or more, so one mass stands for them only roughly. Another valley at a point near k = (0.33, 0.33, 0), 0.08 eV further from the gap, is left out.", "With so narrow a calculated gap, ε∞ and a light band's mass can be far off, and the polarons' values with them."]}, "run_times": {"this_property": ["r²SCAN DFPT Γ-point phonons, permittivity and Born charges with their ground state (4 atoms, 7×7×7 k-mesh, further k-points of its own for the field's response): 22 s on 4 vCPUs (Intel Xeon).", "r²SCAN single point with band energies, 5 runs (4 atoms, 7×7×7 k-mesh): from 5 s (bands at 35 k-points) to 6 s (bands at 7 k-points) on 4 vCPUs (Intel Xeon), summing to 28 s.", "Together these used 3.3 vCPU-minutes."]}}